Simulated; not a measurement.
{"formula": "Na9FeMo6O24", "space_group": "R-3", "property": "electric field gradients and quadrupole couplings", "method": {"name": "r²SCAN+U (U = 2.5 eV on Fe and 2.7 eV on Mo)", "program": "dft", "known_error": "In our tests on 74 crystals, none a known magnet or with a U, 83 quadrupole couplings lay typically 10% from the measured ones, but small ones can be far off, and in four salts with nearly degenerate d orbitals Fe's Mössbauer splittings were mostly 1.6 to 3 times too large."}, "notes": ["The gradients are for atoms at rest. Vzz is the tensor's principal value of largest size. A coupling is the size of eQVzz/h, for the isotope's tabulated quadrupole moment Q (Stone, IAEA, INDC(NDS)-0833, 2021). A site's number counts its element's sites in the structure's order.", "The gradients are those of the magnetic state, whose order, uneven filling of the orbitals or slight distortion can give a site a gradient or an asymmetry that the structure's symmetry forbids. Where it makes a site's atoms differ, the largest is given. An NQR line leaves out the hyperfine field of that order, which would split it.", "The remaining notes are on the crystal's structure and ground state.", "In our tests on oxides, the gap in r²SCAN with a U missed measured ones by 0.5 eV on average, and was about as often too wide as too narrow.", "r²SCAN+U can choose the wrong magnetic order, or give one to a crystal that really has none."], "caution": "Some of these results are doubtful; see the notes after them.", "values": {"sites": {"Na1": {"Vzz_1e21_V_per_m2": 1.04, "asymmetry": 0.19, "Vzz_axis": "at 75° to its shortest bond (to O)", "isotope": "23Na", "quadrupole_coupling_size_MHz": 2.62, "highest_NQR_line_MHz": 1.32}, "Na2": {"Vzz_1e21_V_per_m2": 0.47, "asymmetry": 0.54, "Vzz_axis": "at 59° to its shortest bond (to O)", "isotope": "23Na", "quadrupole_coupling_size_MHz": 1.19, "highest_NQR_line_MHz": 0.621}, "Na3": {"Vzz_1e21_V_per_m2": 0.6, "asymmetry": 0.94, "Vzz_axis": "at 85° to its shortest bond (to O)", "isotope": "23Na", "quadrupole_coupling_size_MHz": 1.5, "highest_NQR_line_MHz": 0.855}, "Fe": {"Vzz_1e21_V_per_m2": 1.35, "asymmetry": 0.0}, "Mo1": {"Vzz_1e21_V_per_m2": -4.03, "asymmetry": 0.87, "isotope": "95Mo", "quadrupole_coupling_size_MHz": 2.14, "highest_NQR_line_MHz": 0.579}, "Mo2": {"Vzz_1e21_V_per_m2": 7.96, "asymmetry": 0.34, "isotope": "95Mo", "quadrupole_coupling_size_MHz": 4.23, "highest_NQR_line_MHz": 1.24}, "O1": {"Vzz_1e21_V_per_m2": 2.07, "asymmetry": 0.74, "isotope": "17O", "quadrupole_coupling_size_MHz": 1.28, "highest_NQR_line_MHz": 0.353}, "O2": {"Vzz_1e21_V_per_m2": -1.63, "asymmetry": 0.94, "isotope": "17O", "quadrupole_coupling_size_MHz": 1.01, "highest_NQR_line_MHz": 0.269}, "O3": {"Vzz_1e21_V_per_m2": 1.66, "asymmetry": 0.65, "isotope": "17O", "quadrupole_coupling_size_MHz": 1.03, "highest_NQR_line_MHz": 0.288}, "O4": {"Vzz_1e21_V_per_m2": 3.76, "asymmetry": 0.21, "isotope": "17O", "quadrupole_coupling_size_MHz": 2.33, "highest_NQR_line_MHz": 0.692}, "O5": {"Vzz_1e21_V_per_m2": 1.71, "asymmetry": 0.62, "isotope": "17O", "quadrupole_coupling_size_MHz": 1.06, "highest_NQR_line_MHz": 0.299}, "O6": {"Vzz_1e21_V_per_m2": 4.49, "asymmetry": 0.29, "isotope": "17O", "quadrupole_coupling_size_MHz": 2.78, "highest_NQR_line_MHz": 0.821}, "O7": {"Vzz_1e21_V_per_m2": 1.28, "asymmetry": 0.45, "isotope": "17O", "quadrupole_coupling_size_MHz": 0.794, "highest_NQR_line_MHz": 0.23}, "O8": {"Vzz_1e21_V_per_m2": 1.38, "asymmetry": 0.69, "isotope": "17O", "quadrupole_coupling_size_MHz": 0.852, "highest_NQR_line_MHz": 0.237}}}, "structure": {"cell": {"a": 14.76, "c": 19.106}, "sites": [["Na", "18f", 0.0295, 0.2378, 0.2467], ["Na", "18f", 0.0299, 0.2378, 0.051], ["Na", "18f", 0.0281, 0.2536, 0.451], ["Fe", "6c", 0, 0, 0.257], ["Mo", "18f", 0.0057, 0.1962, 0.6365], ["Mo", "18f", 0.0324, 0.2069, 0.8549], ["O", "18f", -0.0018, 0.4009, 0.4926], ["O", "18f", 0.0244, 0.6411, 0.9876], ["O", "18f", 0.0548, 0.8272, 0.4464], ["O", "18f", 0.0554, 0.9261, 0.3167], ["O", "18f", 0.0754, 0.2076, 0.9406], ["O", "18f", 0.0702, 0.1336, 0.7973], ["O", "18f", 0.0832, 0.5571, 0.2943], ["O", "18f", 0.0886, 0.5623, 0.8122]], "relaxed_in": "r²SCAN+U (U = 2.5 eV on Fe and 2.7 eV on Mo)", "starting_structure": "a calculated one from the Materials Project"}, "ground_state": {"method": "r²SCAN+U", "program": "dft", "energy_above_hull_meV_per_atom": 19, "magnetic_order": "ferromagnetic", "kind_of_order_is_decided_in_this_method": false}, "notes_on_the_results": {"notes": ["Where the asymmetry is near 1, Vzz's sign and axis say little.", "The remaining notes are on the crystal's structure and ground state.", "The magnetic order is undecided, since the lowest states are too close to rank with confidence. The spins lie 9.0 Å or more apart and hardly couple, so they would be paramagnetic at all but the lowest temperatures."]}, "run_times": {"this_property": ["r²SCAN+U single point with electric field gradients (80 atoms, 32 k-points, spin-polarised): 2.7 min on 16 vCPUs (Intel Xeon)."]}}